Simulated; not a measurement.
{"formula": "CuRhO2", "space_group": "P6_3/mmc", "property": "Seebeck coefficient against doping and temperature", "of": {"carriers": "holes"}, "method": {"name": "Boltzmann equation at a constant relaxation time, on r²SCAN's bands with spin–orbit coupling", "program": "The DFT code and BoltzTraP2 26.3.1", "known_error": "In our tests on 18 doped crystals with gaps under 1 eV in r²SCAN, it missed 76 measured coefficients by 24 μV/K in the median, and nine in ten by under 100. Our checks add no k-points between the lines that a note describes, so a value can occasionally be off by several times what they show, above all where many bands cross near an edge, as in a supercell."}, "notes": ["Each mass is that of one parabolic band with as many holes and the same conductivity or Seebeck coefficient. Those are of the holes alone, and count the undoped crystal's own among them.", "The values without an axis are for grains of all orientations side by side.", "While one sign of carrier conducts, the coefficient depends on how the relaxation time changes with energy, and not on its length. The second set of values has scattering in proportion to the density of states, which in doped crystals missed measurements by more, nearly always falling short, and sometimes had the wrong sign.", "Doping only moves the Fermi level in the static crystal's bands, which is crude at 10²¹ per cm³. Phonon drag and polarons are left out, and whether the crystal can be so doped or so heated isn't calculated.", "The remaining notes are on the crystal's structure and ground state.", "r²SCAN puts Cu's and Ag's filled d levels too high, so such a compound's gap is typically 0.8 to 1.5 eV too narrow, and can close."], "caution": "Some of these results are doubtful; see the notes after them.", "structure": {"cell": {"a": 3.085, "c": 11.351}, "sites": [["Cu", "2c", "1/3", "2/3", 0.25], ["Rh", "2a", 0, 0, 0], ["O", "4f", "1/3", "2/3", 0.0892]], "relaxed_in": "r²SCAN", "starting_structure": "a calculated one from the Open Quantum Materials Database"}, "values": {"net_doping_per_cm3": [1e+18, 1e+19, 1e+20, 1e+21], "seebeck_coefficient_microvolt_per_K": {"300 K": [688, 490, 297, 129], "600 K": [774, 583, 385, 195], "900 K": [-233, 527, 432, 239]}, "seebeck_coefficient_with_scattering_by_density_of_states_microvolt_per_K": {"300 K": [615, 417, 229, 95], "600 K": [704, 528, 332, 153], "900 K": [-492, 312, 378, 190]}, "seebeck_coefficient_by_axis_microvolt_per_K": {"a": {"300 K": [696, 498, 305, 130], "600 K": [778, 584, 387, 194], "900 K": [-100, 553, 428, 233]}, "c": {"300 K": [null, null, null, 106], "600 K": [720, 560, 366, 204], "900 K": [-593, 274, 490, 321]}}, "conductivity_over_relaxation_time_1e18_per_ohm_m_s": {"300 K": [0.012, 0.12, 1.2, 11], "600 K": [0.011, 0.11, 1.1, 11], "900 K": [0.059, 0.11, 1.0, 9.8]}, "conductivity_over_relaxation_time_by_axis_1e18_per_ohm_m_s": {"a": {"300 K": [0.016, 0.16, 1.6, 16], "600 K": [0.015, 0.15, 1.5, 15], "900 K": [0.065, 0.15, 1.4, 14]}, "c": {"300 K": [null, null, null, 1.9], "600 K": [0.0023, 0.023, 0.22, 1.9], "900 K": [0.048, 0.031, 0.23, 2.2]}}, "undoped_seebeck_coefficient_microvolt_per_K": {"600 K": -568, "900 K": -409}, "undoped_seebeck_coefficient_with_scattering_by_density_of_states_microvolt_per_K": {"600 K": -788, "900 K": -552}, "undoped_seebeck_coefficient_by_axis_microvolt_per_K": {"a": {"600 K": -426, "900 K": -309}, "c": {"600 K": -890, "900 K": -633}}, "undoped_conductivity_over_relaxation_time_1e18_per_ohm_m_s": {"600 K": 0.0016, "900 K": 0.07}, "undoped_conductivity_over_relaxation_time_by_axis_1e18_per_ohm_m_s": {"a": {"600 K": 0.0017, "900 K": 0.073}, "c": {"600 K": 0.0015, "900 K": 0.065}}, "undoped_carriers_of_each_sign_per_cm3": {"600 K": 3e+16, "900 K": 1.4e+18}, "fermi_level_below_the_valence_band_top_eV": {"300 K": [-0.14, -0.08, -0.01, 0.07], "600 K": [-0.34, -0.22, -0.09, 0.04], "900 K": [-0.5, -0.38, -0.2, 0.0]}, "conductivity_mass_in_electron_masses": {"300 K": [2.4, 2.4, 2.4, 2.5], "600 K": [2.6, 2.6, 2.6, 2.6], "900 K": [2.8, 2.8, 2.8, 2.9]}, "seebeck_mass_in_electron_masses": {"300 K": [4.5, 4.5, 4.6, 5.0], "600 K": [4.6, 4.6, 4.6, 4.6], "900 K": [4.5, 4.5, 4.5, 4.5]}, "highest_power_factor_over_relaxation_time_1e10_W_per_m_K2_s": {"300 K": 19, "600 K": 41, "900 K": 56}, "doping_at_that_power_factor_per_cm3": {"300 K": 9e+20, "600 K": 1e+21, "900 K": 1e+21}, "seebeck_coefficient_at_that_power_factor_microvolt_per_K": {"300 K": 134, "600 K": 195, "900 K": 239}, "gap_of_these_bands_eV": 0.98}, "ground_state": {"method": "r²SCAN", "program": "dft", "energy_above_hull_meV_per_atom": 0, "magnetic_order": "none"}, "notes_on_the_results": {"notes": ["The undoped crystal's own electrons and holes change the coefficient by 10 μV/K or more up to 10¹⁹ per cm³ at 900 K, and the second set's often at heavier doping and lower temperature too. Those values, of which some even have their sign reversed, hang on the gap, and on giving electrons and holes the same relaxation time. r²SCAN usually makes a gap too narrow. HSE06 gives these bands a gap of 2.25 eV.", "The bands have a gap of 0.98 eV, against a gap of 1.00 eV without spin–orbit coupling.", "Within 0.3 eV of their top, the valence bands have maxima at H (2 valleys) and at H (2 valleys, 0.06 eV lower). Valleys with a barrier of under 15 meV between them count as one. Where two bands cross, the interpolation can make the crossing look like a valley.", "The sums count the calculated bands' states within 1.2 eV of the band edges, with BoltzTraP2's limit on the Fermi function's argument (fd._FD_XMAX) set to 60. For the second set, our script finds the mean squared velocity at each energy in bins of 0.005 meV, on up to eight randomly shifted k-meshes.", "BoltzTraP2 interpolated the bands from 306 k-points that symmetry leaves distinct, and misses further points near the edges by about 2 meV. The crystal's lattice planes lie up to 11.4 Å apart, so each k-point near a band edge was put on a line of 16 across the zone, at right angles to those planes. As a check, the sums were repeated with lines of half as many, and with a Fourier series that is smoother from one line to the next, each time with other random shifts. That changes the given tables of Seebeck coefficients and conductivities by 5% or less, with a coefficient's size taken as at least 86 μV/K and at most 500. Any that it changes by over 5%, or doesn't give, is null, as is an axis's coefficient wherever its conductivity is. So is any mass or power factor that rests on one, or itself changes by over 10%, or whose best doping isn't settled.", "The undoped values hang on the gap, and the coefficient above all on the assumption that electrons and holes have the same relaxation time. At 600 K they hold only for a perfect crystal, since a real one's defects can outnumber so few carriers. At 300 K so few carriers cross the gap that they aren't given.", "The highest power factor is sought among the dopings of 10¹⁷ to 10²¹ per cm³ that give the coefficient the carriers' own sign, and leave the Fermi level within 0.5 eV of the gap. At 600 and 900 K it is still rising at one of those limits."]}, "run_times": {"this_property": ["r²SCAN+SOC single point with band energies, 2 runs (8 atoms, 128 k-points): 11 s (bands at 98 k-points) and 13 s (bands at 57 k-points) on 16 vCPUs (Intel Xeon).", "r²SCAN+SOC single point with band energies (8 atoms, 128 k-points, bands at 197 k-points): 79 s on 4 vCPUs (Intel Xeon).", "BoltzTraP2, band interpolation and Boltzmann transport, 3 runs (8 atoms, 9 bands): from 21 s (170 irreducible k-points) to 34 s (306 irreducible k-points) on 4 vCPUs (AMD EPYC), summing to 76 s.", "BoltzTraP2, band interpolation and search for valleys (8 atoms, 9 bands, 115 irreducible k-points): 3 s on 4 vCPUs (AMD EPYC).", "Together these used 17 vCPU-minutes."]}}